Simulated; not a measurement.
{"formula": "AgNiF4", "space_group": "P2_1/c", "property": "effective masses", "method": {"name": "r²SCAN+U without spin–orbit coupling or phonons, as the bare bands' conductivity masses, averaged over each edge's carriers at 300 K", "program": "The DFT code and BoltzTraP2 26.3.1"}, "notes": ["A carrier's mass is the harmonic mean over directions.", "The distance to the next band is the least at one k-point, among the states within 0.1 eV of the edge.", "The moments are held in their order, which a real crystal may have lost at 300 K. Another order, even of nearly the same energy, can halve or double a heavy mass.", "These masses can depend strongly on the U, and with the same U two codes differed by a quarter in one of our tests. Real carriers in such a crystal may hop as small polarons, which are left out.", "Coordinates of k are in the reciprocal axes of the conventional cell.", "The remaining notes are on the crystal's structure and ground state.", "r²SCAN+U can choose the wrong magnetic order, or give one to a crystal that really has none."], "caution": "Some of these results are doubtful; see the notes after them.", "values": {"electron_mass_mₑ": 4.1, "electron_masses_by_direction_mₑ": {"at 5° from a": 2.2, "along b": 5.3, "at 5° from the normal to the ab plane": 10}, "electron_density_of_states_mass_mₑ": 8.1, "effective_density_of_conduction_states_at_300_K_per_cm3": 5.7e+20, "conduction_bottom_at": "zone-boundary point k = (0.5, 0, −0.5)", "distance_to_the_next_conduction_band_of_its_spin_eV": 3.82, "hole_mass_mₑ": 2.4, "hole_masses_by_direction_mₑ": {"along b": 2.3, "at 20° from the normal to the bc plane": 2.5, "at 20° from c": 2.6}, "hole_density_of_states_mass_mₑ": 4.2, "effective_density_of_valence_states_at_300_K_per_cm3": 2.2e+20, "valence_top_at": "Γ", "distance_to_the_next_valence_band_of_its_spin_eV": 0.11}, "structure": {"cell": {"a": 5.663, "b": 4.879, "c": 5.674, "beta": 106.18}, "sites": [["Ag", "2a", 0, 0, 0], ["Ni", "2d", 0.5, 0, 0.5], ["F", "4e", 0.1726, 0.1676, 0.4042], ["F", "4e", 0.3687, 0.7093, 0.6847]], "relaxed_in": "r²SCAN+U (U = 2.4 eV on Ni)", "starting_structure": "a calculated one, made by putting other elements into a structure from the Materials Project or the Crystallography Open Database and relaxing it with the learned potential PET-OMat"}, "ground_state": {"method": "r²SCAN+U", "program": "dft", "energy_above_hull_meV_per_atom": 23, "magnetic_order": "antiferromagnetic"}, "notes_on_the_results": {"notes": ["HSE06 puts the conduction bottom near k = (0.33, 0.33, −0.33), so the electrons' masses may differ from these.", "The gap of these bands, 0.76 eV, is well under HSE06's, 2.15, but HSE06 can overstate the gaps of such compounds, so either may be the nearer.", "The remaining notes are on the crystal's structure and ground state.", "The crystal has moments on Ag, which has no U, and in our tests on such compounds the gap in r²SCAN+U was typically a third of HSE06's."], "on_the_method": {"known_error": "We have no test on magnets or on bands as narrow as its electrons', whose masses depend strongly on the functional and the U, and whose real carriers often hop as small polarons."}}, "run_times": {"this_property": ["r²SCAN+U single point with band energies, 5 runs (12 atoms, 240 k-points, spin-polarised): from 22 s (bands at 320 k-points) to 45 s (bands at 312 k-points) on 16 vCPUs (AMD EPYC), summing to 2.6 min.", "BoltzTraP2, band interpolation and Boltzmann transport (12 atoms, 8 bands, 719 irreducible k-points): 16 s on 4 vCPUs (AMD EPYC).", "Together these used 43 vCPU-minutes."]}}